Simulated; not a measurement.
{"formula": "La2MnFeO6", "space_group": "C2/m", "property": "band gap", "method": {"name": "HSE06, without phonons or spin–orbit coupling", "program": "dft", "known_error": "In our tests on 44 magnetic insulators of 3d metals, HSE06 missed the measured gap, mostly an edge of absorption, by 0.7 eV on average, and was usually too wide."}, "notes": ["Whether the gap is direct is judged in the zone of the magnetic cell, which is twice as large as the crystal's primitive cell and folds its bands.", "The remaining notes are on the crystal's structure and ground state.", "r²SCAN+U can choose the wrong magnetic order, or give one to a crystal that really has none.", "With a U, an order of the d orbitals can distort a crystal far more than it really does."], "values": {"band_gap_eV": 2.26, "gap_type": "indirect", "least_direct_gap_eV": 2.53, "sizes_of_the_largest_moments_within_atomic_spheres_μB": {"Fe": 3.98, "Mn": 3.35}}, "structure": {"cell": {"a": 9.722, "b": 5.462, "c": 5.528, "beta": 123.5}, "sites": [["La", "4i", 0.2524, 0, 0.7612], ["Mn", "2a", 0, 0, 0], ["Fe", "2d", 0, 0.5, 0.5], ["O", "4i", 0.2619, 0, 0.346], ["O", "8j", 0.0465, 0.2461, 0.8026]], "relaxed_in": "r²SCAN+U (U = 1.7 eV on Mn and 2.5 eV on Fe)", "starting_structure": "a calculated one from the Open Quantum Materials Database"}, "ground_state": {"method": "r²SCAN+U", "program": "dft", "energy_above_hull_meV_per_atom": 21, "band_gap_eV": 1.25, "magnetic_order": "antiferromagnetic"}, "notes_on_the_results": {"notes": ["The remaining notes are on the crystal's structure and ground state.", "The crystal's relaxation began in space group R-3 with 10 atoms in the primitive cell, and didn't keep that symmetry."]}, "run_times": {"this_property": ["HSE06 single point with band energies (20 atoms, 32 k-points, bands at 1 k-point, spin-polarised): 60 s on 16 vCPUs (AMD EPYC)."]}}